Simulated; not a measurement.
{"formula": "TiRh3", "space_group": "Pm-3m", "property": "Raman spectrum", "method": {"name": "harmonic modes at Γ, from force constants by perturbation theory in r²SCAN", "program": "The DFT code, with our own scripts for the modes and their symmetries", "known_error": "In our tests on 8 metals, half of 23 measured Raman lines were met within 2.1%, but three were 13 to 15% off."}, "notes": ["The k-points can move a metal's low modes far: in our tests a denser mesh raised one by half in one metal, and made a large imaginary one real in another."], "caution": "The crystal's structure or ground state is in some doubt; see the notes after the results.", "structure": {"cell": {"a": 3.821}, "sites": [["Ti", "1a", 0, 0, 0], ["Rh", "3c", 0, 0.5, 0.5]], "relaxed_in": "r²SCAN", "starting_structure": "a measured one from the Crystallography Open Database"}, "values": {"lines_allowed_by_symmetry": 0, "strongest_line_cm-1": null, "strongest_line_percent_of_area": null, "strongest_line_efficiency_1e-9_per_cm_per_sr": 0, "total_efficiency_1e-9_per_cm_per_sr": 0, "lines": [], "optical_modes_by_where_symmetry_allows_them": {"infrared": "2T1u", "neither Raman nor infrared": "T2u"}}, "ground_state": {"method": "r²SCAN", "program": "dft", "energy_above_hull_meV_per_atom": 0, "magnetic_order": "none"}, "notes_on_the_results": {"notes": ["There is no first-order Raman line. Weaker scattering by pairs of phonons isn't calculated.", "A separate calculation of its harmonic spectrum, by frozen waves, found no imaginary mode at its own wavevectors.", "The remaining notes are on the crystal's structure and ground state.", "Learned potentials relaxed some other structures of this formula and put them higher, and DFT didn't calculate them, so one may still be lower."]}, "run_times": {"this_property": ["r²SCAN DFPT Γ-point phonons with their ground state (4 atoms, 3,456 k-points): 3.5 min on 16 vCPUs (AMD EPYC)."]}}